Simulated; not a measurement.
{"formula": "Ni3Cu", "space_group": "Pmm2", "property": "magnetic moments under pressure", "method": {"name": "r²SCAN, from cells of slightly less and more volume with the shape and atoms relaxed, at 0 K", "program": "dft", "known_error": "In our tests of r²SCAN on three strongly magnetic metals, the net moment's fall with pressure was within 12% of the measured one in two of them, but three times too small in YFe₂, and in 29 crystals whose d ln m/d ln V was 1 or more, another meta-GGA found no magnetic order in half, and typically differed by a factor of two in the rest."}, "notes": ["The remaining notes are on the crystal's structure and ground state.", "r²SCAN can give a metal moments that are too large, or that the real one lacks, and can choose the wrong order."], "caution": "The crystal's structure or ground state is in some doubt; see the notes after the results.", "values": {"log_moment_slope_with_log_volume": 0.94, "hydrostatic_bulk_modulus_GPa": 201}, "structure": {"cell": {"a": 2.463, "b": 4.054, "c": 4.301}, "sites": [["Ni", "1a", 0, 0, 0], ["Ni", "1b", 0, 0.5, 0.3255], ["Ni", "1c", 0.5, 0, 0.4945], ["Cu", "1d", 0.5, 0.5, 0.8259]], "relaxed_in": "r²SCAN", "starting_structure": "a calculated one from the Alexandria database"}, "ground_state": {"method": "r²SCAN", "program": "dft", "energy_above_hull_meV_per_atom": 65, "magnetic_order": "ferromagnetic"}, "notes_on_the_results": {"notes": ["With 2% less and more volume (steps of 0.02 in ln V), and the shape and atoms relaxed, in the same magnetic order, the pressure changes by +4.23 and −3.82 GPa, which is a bulk modulus of 201 GPa. Each 1% of volume changes a by 0.33%, b by 0.33% and c by 0.35%.", "The integral of the spin density's size, which is 0.59 μB per atom, changes by −1.89% when squeezed and by +1.86% when stretched, so d ln m/d ln V is 0.94. The net moment changes by −0.031 and +0.030 μB per formula unit.", "The remaining notes are on the crystal's structure and ground state.", "Another structure of this formula, one from Alexandria in space group R-3m, lies 39 meV per atom below the crystal."]}, "run_times": {"this_property": ["r²SCAN relaxation in a fixed cell, 6 runs (4 atoms, 4,752 k-points, spin-polarised): from 26 s (3 steps) to 64 s (1 step) on 16 vCPUs, summing to 4.8 min."]}}